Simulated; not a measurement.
{"formula": "MnSnSe3", "space_group": "P2_1/m", "property": "relaxed structure and formation energy", "method": {"name": "r²SCAN+rVV10", "program": "dft", "known_error": "On layered crystals in our tests, it missed measured formation enthalpies by 0.08 eV per atom and volumes by 1.9% on average. Its competing phases and elements may have used one too. Put on one zero, their energies agreed within 0.13 meV per atom in nine of ten, but about one magnetic run in fifty ended in another state."}, "notes": ["A learned potential took the relaxation's first steps, and DFT finished it. No distortion of lower symmetry was looked for, except any that an order of spins or orbitals brings, so the crystal may be unstable against one.", "The values with spin–orbit coupling rest on a further run, with no atom moved and the spins started along c. All the others leave it out.", "The hull is built from a list of measured and predicted phases of these elements, in the same method. Most of those were relaxed by a learned potential and then loosely by DFT, which in a few left the potential's cell as it was.", "In our tests the cohesive energies of 22 transition metals missed by 0.4 eV per atom on average, and a compound carries its elements' errors in proportion.", "The states at the Fermi level are averaged over about 0.1 eV.", "A label such as Se1 counts that element's sites, in the structure's order.", "The formation energy is relative to antiferromagnetic δ-Mn (lower in r²SCAN+rVV10 than its usual form), grey Sn and trigonal Se.", "Our list of phases has no other structure of this formula, so none was compared.", "Without a U, r²SCAN+rVV10 can turn an insulating sulfide or selenide with moments into a metal, as r²SCAN did GaV₄S₈ in our tests, though most such metals had no gap in HSE06 either.", "r²SCAN+rVV10 can give a metal moments that are too large, or that the real one lacks, and can choose the wrong order."], "values": {"formation_energy_eV_per_atom": -0.586, "energy_above_hull_meV_per_atom": 52, "cohesive_energy_eV_per_atom": 3.59, "band_gap_eV": 0.0, "states_at_fermi_level_per_eV_per_atom": 0.35, "unenhanced_sommerfeld_coefficient_mJ_per_K2_per_mol_of_atoms": 0.81, "density_g_per_cm3": 5.73, "volume_Å3_per_atom": 23.79, "magnetic_order": "antiferromagnetic", "kind_of_order_is_decided_in_this_method": true, "net_moment_μB_per_formula_unit": 0.0, "formation_energy_with_spin_orbit_eV_per_atom": -0.583, "band_gap_with_spin_orbit_eV": 0.0, "states_at_fermi_level_with_spin_orbit_per_eV_per_atom": 0.35, "dimensions_of_bonding": 2, "is_polar": false, "nearest_neighbours_Å": {"Mn–Se": 2.56, "Sn–Se": 2.61}, "neighbours": {"Mn": "6 Se at 2.56 to 2.73 Å [MnSe₆ octahedron, angles 85 to 97°]", "Sn": "6 Se at 2.61 to 2.95 Å", "Se1": "2 Mn at 2.56 Å and 1 Sn at 2.61 Å", "Se2": "1 Mn at 2.58 Å and 2 Sn at 2.64 Å", "Se3": "3 Mn (2 at 2.72 and 1 at 2.73 Å) and 3 Sn (1 at 2.92 and 2 at 2.95 Å)"}, "shortest_distances_of_other_pairs_Å": {"Mn–Mn": 3.82, "Sn–Sn": 3.82, "Mn–Sn": 3.84}, "lowest_mixture_of_other_formulas": [{"formula": "SnSe2", "space_group": "P-3m1", "share_of_atoms": 0.6, "formation_energy_eV_per_atom": -0.443, "structure_is_from": "the Materials Project"}, {"formula": "MnSe", "space_group": "P6_3/mmc", "share_of_atoms": 0.4, "formation_energy_eV_per_atom": -0.93, "structure_is_from": "the Materials Project"}], "energy_above_that_mixture_meV_per_atom": 52}, "structure": {"cell": {"a": 6.655, "b": 3.821, "c": 9.356, "beta": 90.6}, "sites": [["Mn", "2e", 0.0782, 0.25, 0.3199], ["Sn", "2e", 0.4214, 0.25, 0.698], ["Se", "2e", 0.075, 0.25, 0.8261], ["Se", "2e", 0.3899, 0.25, 0.1585], ["Se", "2e", 0.7633, 0.25, 0.5048]], "relaxed_in": "r²SCAN+rVV10", "before_relaxation": {"source": "a calculated one from the Alexandria database", "space_group": "P2_1/m", "cell": {"a": 6.843, "b": 3.805, "c": 9.57, "beta": 90.59}, "sites": [["Mn", "2e", 0.0703, 0.25, 0.327], ["Sn", "2e", 0.4322, 0.25, 0.69], ["Se", "2e", 0.0744, 0.25, 0.8146], ["Se", "2e", 0.3635, 0.25, 0.1693], ["Se", "2e", 0.7918, 0.25, 0.5119]]}}, "notes_on_the_results": {"notes": ["Through its 6 Se, Mn shares edges with 4 Mn and 5 Sn, and corners with 3 Sn. Through its 6 Se, Sn shares edges with 5 Mn and 4 Sn, and corners with 3 Mn.", "The strongest bonds, judged by their lengths, form layers, and the shortest contact between those is Se–Se at 3.73 Å."]}, "run_times": {"relaxation_and_ground_state": ["The learned potential PET-OMat, first guess at the structure, which DFT may not use (10 atoms): 8 s on 4 vCPUs (Intel Xeon).", "r²SCAN+rVV10 single point (10 atoms, 36 k-points, spin-polarised): 17 s on 4 vCPUs (AMD EPYC).", "r²SCAN+rVV10 single point, 12 runs (spin-polarised, light settings): from 11 s (10 atoms, 180 k-points) to 23 s (20 atoms, 96 k-points) on 16 vCPUs (AMD EPYC), summing to 3.3 min.", "r²SCAN+rVV10 relaxation, 6 runs (spin-polarised): from 42 s (10 atoms, 396 k-points, 4 steps) to 2.4 min (20 atoms, 90 k-points, 8 steps) on 16 vCPUs (AMD EPYC), summing to 7.7 min.", "r²SCAN+rVV10 single point with band energies (20 atoms, 192 k-points, bands at 166 k-points, spin-polarised): 96 s on 16 vCPUs (AMD EPYC).", "r²SCAN+rVV10 single point with density of states (20 atoms, 48 k-points, 384-point k-mesh for the density of states, spin-polarised): 47 s on 16 vCPUs (AMD EPYC).", "r²SCAN+rVV10+SOC single point with density of states (20 atoms, 48 k-points, 384-point k-mesh for the density of states): 20 min on 16 vCPUs (AMD EPYC).", "Together these used 9.1 vCPU-hours."]}}